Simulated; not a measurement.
{"material": "amorphous Ta₅₄Ti₂₈Si₁₈ oxide", "family": "optical oxide films and glasses", "design": {"base": "Ta", "second": "Ti", "second_percent": 28, "third": "Si", "third_percent": 18, "fourth": null, "fourth_percent": 0}, "nominal_atomic_percent": {"O": 69.42, "Si": 5.5, "Ta": 16.51, "Ti": 8.56}, "method": "One cell of this glass, which learned potentials quenched from the melt and DFT then relaxed. One cell's values scatter about the glass's. Springs kept the hot anions from pairing. So fast a quench leaves more disorder than a real glass has, and the composition may really crystallise or unmix. VASP then calculated the cells in r²SCAN+rVV10 at one k-point, without spin. A cell counts as relaxed if no force is over 0.15 eV/Å. A learned potential proposes how the ions follow a strain or a field, and directions in which it slides are pinned. That can leave one cell's modulus a fifth too high. The moduli are Voigt's averages, an upper bound. Neighbours are counted within 1.32 times the cation's usual distance to its three nearest anions, and their means are over the cations. The mean bond length averages each kind of bond's median. The formation energy is from the elements' crystals and molecules, whose runs had their own cutoff and k-meshes, with no correction. The electrons' responses are plain r²SCAN's. The spectrum is of independent electrons on a finer mesh, with the empty bands raised by HSE06's shift. Tauc's line is fitted where α is 30,000 to 200,000 per cm, and no gap is given where it ends well below the cells' lowest transitions. The index is at 633 nm, from ε∞ in a finite field, with that spectrum's dispersion.", "check_against_measurements": {"summary": "Against measurements on dense films and bulk glasses of oxides and oxynitrides, this method's mean error, and its root-mean-square error in a change, were: density 1% low and 5% (45 cases); Young's modulus 18% low and 21% (29 cases); index 1% high and 3% (34 cases); dielectric constant κ 3% low and 37% (76 cases); Tauc gap 13% low and 23% (31 cases, and 1 with no value). Over amorphous materials of all sorts, they were 1% high and 2% for 50 bond lengths, and 1% high and 13% for 53 coordination numbers. No formation energy or thermal conductivity was compared.", "properties": {"density": {"bar": "met", "least_change_taken_as_resolved": "12%"}, "Young's modulus": {"bar": "missed, with an error in a change of 21% (23% among films), against a bar of 11% and 64% for predicting no change", "least_change_taken_as_resolved": "26%"}, "refractive index": {"bar": "missed, with an error in a change of 4.1% among films, against a bar of 3.5% and 19% for predicting no change", "least_change_taken_as_resolved": "7%"}, "dielectric constant κ": {"bar": "missed, with an error in a change of 37% (45% among films), against a bar of 15% and 90% for predicting no change", "least_change_taken_as_resolved": "57%"}, "Tauc gap": {"bar": "missed, with an error in a change of 23%, against a bar of 9% and 39% for predicting no change", "least_change_taken_as_resolved": "26%"}, "mean bond length": {"bar": "missed, with an error in a change of 2.7% among films, against a bar of 2% and 22% for predicting no change", "least_change_taken_as_resolved": "4%"}, "mean coordination number": {"bar": "missed, with an error in a change of 13% (15% among films), against a bar of 10% and 69% for predicting no change", "least_change_taken_as_resolved": "17%"}}}, "atoms_in_the_cell": {"O": 68, "Si": 5, "Ta": 16, "Ti": 9}, "density_g_per_cm3": 5.73, "youngs_modulus_gpa": 92.774, "mean_coordination": 5.167, "mean_bond_length_angstrom": 1.891, "formation_energy_ev_per_atom": -3.073, "static_dielectric_constant": 16.139, "refractive_index": 2.063, "tauc_gap_ev": 4.618, "bulk_modulus_gpa": 71.063, "shear_modulus_gpa": 36.172, "electronic_dielectric_constant": 4.082, "hse06_gap_between_levels_at_gamma_ev": 4.652, "failures": [], "structure_from_the_learned_potential": {"cubic_cell_side_angstrom": 10.978, "positions_angstrom": {"O": [[2.879, 3.845, 6.807], [6.647, 0.478, 1.669], [4.424, 7.956, 4.094], [5.624, 3.497, 6.917], [9.911, 2.319, 5.107], [3.276, 7.179, 8.695], [9.586, 10.925, 1.734], [3.979, 4.861, 8.656], [3.626, 9.73, 7.644], [6.2, 7.021, 1.814], [3.189, 9.432, 9.926], [3.725, 1.871, 10.904], [10.447, 10.044, 4.2], [7.593, 4.668, 2.927], [4.386, 6.579, 6.599], [1.876, 0.067, 5.826], [8.01, 9.584, 6.838], [7.402, 9.089, 0.733], [10.22, 4.734, 9.428], [10.145, 3.614, 2.535], [6.038, 10.905, 7.847], [6.103, 8.266, 8.042], [0.248, 9.046, 7.788], [9.926, 5.058, 4.751], [0.503, 6.391, 2.551], [1.519, 0.557, 9.72], [2.726, 2.56, 4.511], [7.757, 1.952, 3.447], [1.855, 5.733, 5.319], [9.65, 7.07, 10.412], [0.945, 8.276, 10.03], [3.65, 1.545, 7.491], [10.964, 2.226, 0.185], [1.162, 5.838, 8.144], [4.467, 10.753, 3.73], [5.403, 8.093, 10.367], [5.533, 5.149, 4.79], [2.041, 8.239, 6.49], [4.688, 4.565, 2.488], [6.747, 5.906, 8.733], [0.733, 1.227, 2.801], [6.394, 3.314, 0.778], [0.101, 8.822, 1.472], [7.57, 1.132, 10.463], [5.095, 5.537, 10.944], [7.098, 7.315, 5.862], [8.03, 3.789, 8.956], [2.73, 7.805, 1.646], [9.703, 1.771, 8.711], [0.73, 2.148, 7.207], [4.884, 9.298, 1.611], [5.745, 2.394, 9.317], [7.681, 3.803, 5.478], [1.528, 3.522, 9.397], [10.726, 7.769, 5.229], [5.036, 10.899, 10.359], [6.634, 0.071, 5.114], [7.814, 5.42, 0.248], [5.416, 2.588, 4.476], [1.311, 5.732, 10.848], [2.351, 10.556, 1.536], [7.949, 1.325, 7.036], [1.774, 9.37, 3.797], [9.341, 9.989, 10.063], [10.369, 10.847, 6.49], [2.194, 3.49, 1.988], [4.715, 1.834, 2.187], [8.735, 7.471, 8.157]], "Si": [[5.976, 8.351, 0.929], [0.833, 4.982, 9.505], [7.515, 8.086, 7.215], [6.1, 3.767, 5.398], [7.128, 10.935, 6.64]], "Ta": [[4.992, 9.646, 8.858], [8.856, 3.457, 3.959], [2.325, 1.862, 6.206], [5.675, 1.697, 0.305], [0.661, 9.507, 5.752], [10.141, 8.53, 9.318], [0.301, 10.363, 2.612], [6.33, 5.088, 1.628], [2.733, 5.694, 7.062], [5.049, 6.347, 9.359], [0.281, 6.228, 4.409], [2.963, 0.114, 10.829], [3.593, 9.262, 3.036], [6.08, 1.013, 3.505], [1.145, 7.329, 0.956], [8.504, 5.637, 9.593]], "Ti": [[7.747, 2.109, 8.855], [0.54, 2.722, 1.839], [3.66, 3.162, 2.97], [0.434, 2.051, 9.439], [2.191, 8.621, 8.329], [8.268, 10.677, 0.597], [9.945, 1.517, 6.727], [5.432, 6.875, 5.213], [4.451, 3.088, 8.162]]}}, "structure_relaxed_by_dft": {"cubic_cell_side_angstrom": 10.969, "positions_angstrom": {"O": [[2.861, 3.767, 6.888], [6.613, 0.494, 1.648], [4.338, 8.018, 4.237], [5.568, 3.391, 6.888], [9.875, 2.392, 5.144], [3.322, 7.087, 8.926], [9.572, 10.899, 1.651], [4.035, 4.825, 8.681], [3.772, 9.505, 7.518], [6.188, 7.013, 1.763], [3.206, 9.482, 9.826], [3.662, 1.868, 10.875], [10.349, 10.083, 4.139], [7.499, 4.698, 3.004], [4.664, 6.494, 6.942], [1.85, 0.062, 5.871], [7.845, 9.755, 6.461], [7.383, 9.087, 0.685], [10.309, 4.414, 9.604], [10.068, 3.631, 2.531], [6.073, 0.064, 7.911], [6.32, 8.396, 8.063], [0.521, 9.123, 7.689], [9.934, 5.099, 4.737], [0.632, 6.393, 2.602], [1.42, 0.548, 9.704], [2.711, 2.51, 4.532], [7.723, 2.0, 3.48], [1.926, 5.542, 5.338], [9.601, 7.003, 10.055], [0.969, 8.169, 9.966], [3.602, 1.452, 7.558], [10.856, 2.126, 0.245], [1.213, 5.646, 8.263], [4.377, 10.808, 3.648], [5.39, 8.091, 10.312], [5.378, 5.217, 4.848], [2.259, 7.618, 6.713], [4.6, 4.619, 2.454], [7.043, 6.072, 8.81], [0.678, 1.223, 2.827], [6.367, 3.291, 0.845], [0.092, 8.771, 1.428], [7.524, 1.104, 10.423], [5.297, 5.499, 10.824], [7.08, 7.351, 5.796], [7.962, 3.716, 8.891], [2.781, 7.824, 1.637], [9.603, 1.715, 8.701], [0.677, 2.141, 7.264], [4.883, 9.278, 1.635], [5.703, 2.408, 9.344], [7.605, 3.905, 5.493], [1.642, 3.366, 9.531], [10.958, 7.788, 5.275], [5.01, 10.892, 10.366], [6.312, 0.303, 5.136], [7.982, 5.25, 0.458], [5.358, 2.741, 4.354], [1.315, 5.646, 10.947], [2.253, 10.542, 1.49], [7.894, 1.438, 6.937], [1.721, 9.426, 3.798], [9.347, 9.945, 9.968], [10.24, 10.841, 6.46], [2.118, 3.489, 2.014], [4.627, 1.873, 2.147], [9.007, 7.893, 7.719]], "Si": [[5.953, 8.349, 0.893], [0.918, 4.815, 9.627], [7.6, 8.268, 7.03], [6.017, 3.827, 5.394], [6.986, 0.127, 6.559]], "Ta": [[5.05, 9.657, 8.839], [8.796, 3.545, 3.989], [2.31, 1.922, 6.277], [5.629, 1.698, 0.29], [0.548, 9.654, 5.639], [10.198, 8.552, 9.123], [0.28, 10.358, 2.529], [6.271, 5.08, 1.649], [2.767, 5.774, 7.169], [5.195, 6.342, 9.244], [0.4, 6.184, 4.455], [2.894, 0.136, 10.779], [3.574, 9.271, 3.05], [6.015, 1.123, 3.434], [1.199, 7.307, 0.96], [8.584, 5.376, 9.761]], "Ti": [[7.632, 2.037, 8.79], [0.466, 2.718, 1.86], [3.592, 3.194, 2.99], [0.332, 2.052, 9.484], [2.297, 8.516, 8.341], [8.261, 10.647, 0.498], [9.9, 1.569, 6.729], [5.374, 6.923, 5.349], [4.377, 3.057, 8.157]]}}, "run_times": ["melt and quench on the learned potential PET-MAD-S 1.6 (with VASP's single points, to correct its pressure), 6 runs (98 to 102 atoms): 3,750 to 6,588 s each on 4 vCPUs (AMD EPYC, Intel Xeon).", "r²SCAN+rVV10 relaxation in VASP, 6 runs (98 to 102 atoms): 1,284 to 3,074 s each on 16 vCPUs (AMD EPYC, Intel Xeon).", "r²SCAN response to a field in VASP, 4 runs (98 atoms): 1,445 to 2,441 s each on 16 vCPUs (AMD EPYC, Intel Xeon).", "r²SCAN response to a field in VASP (again, by damped steps, as the Born charges had missed their sum rule), 2 runs (98 atoms): 3,742 to 5,773 s each on 16 vCPUs (AMD EPYC).", "r²SCAN+rVV10 force constants in VASP, 4 runs (98 atoms): 704 to 1,171 s each on 16 vCPUs (AMD EPYC, Intel Xeon).", "r²SCAN+rVV10 elastic constants in VASP, 6 runs (98 to 102 atoms): 1,090 to 1,969 s each on 16 vCPUs (AMD EPYC, Intel Xeon).", "HSE06 levels in VASP, 4 runs (98 atoms): 207 to 332 s each on 16 vCPUs (AMD EPYC, Intel Xeon).", "r²SCAN optical spectrum in VASP, 4 runs (98 atoms): 538 to 863 s each on 16 vCPUs (AMD EPYC)."]}